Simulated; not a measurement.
{"formula": "YVO2(SeO3)2", "space_group": "Aem2", "property": "effective masses", "method": {"name": "r²SCAN without spin–orbit coupling or phonons, as the bare bands' conductivity masses, averaged over each edge's carriers at 300 K", "program": "The DFT code and BoltzTraP2 26.3.1"}, "notes": ["A carrier's mass is the harmonic mean over directions.", "The distance to the next band is the least at one k-point, among the states within 0.1 eV of the edge.", "Values are capped at 50 mₑ. A heavier mass is only rough, and the interpolation's noise can make it far too light.", "Coordinates of k are in the reciprocal axes of the conventional cell.", "The remaining notes are on the crystal's structure and ground state.", "The gap in r²SCAN is typically 20 to 30% too narrow, by our tests."], "caution": "Some of these results are doubtful; see the notes after them.", "structure": {"cell": {"a": 10.58, "b": 7.255, "c": 8.055}, "sites": [["Y", "4a", 0, 0, 0], ["V", "4b", 0.5, 0, 0.0095], ["Se", "4c", 0.2021, 0.25, 0.311], ["Se", "4c", 0.2738, 0.25, 0.8523], ["O", "4b", 0.5, 0, 0.2079], ["O", "4c", 0.1229, 0.25, 0.9269], ["O", "4c", 0.1375, 0.25, 0.5093], ["O", "4c", 0.4664, 0.25, 0.4711], ["O", "8d", 0.1122, 0.0697, 0.2433], ["O", "8d", 0.3242, 0.0626, 0.9665]], "relaxed_in": "r²SCAN", "starting_structure": "a measured one from the Crystallography Open Database"}, "values": {"electron_mass_mₑ": 2.9, "electron_masses_by_direction_mₑ": {"along b": 0.96, "along a": "over 50", "along c": "over 50"}, "electron_density_of_states_mass_mₑ": 8.2, "effective_density_of_conduction_states_at_300_K_per_cm3": 5.8e+20, "conduction_bottom_at": "zone-boundary point k = (0, 0, 1)", "distance_to_the_next_conduction_band_eV": 0.91, "hole_mass_mₑ": 2.0, "hole_masses_by_direction_mₑ": {"along c": 1.0, "along b": 1.9, "along a": "over 50"}, "hole_density_of_states_mass_mₑ": 2.8, "effective_density_of_valence_states_at_300_K_per_cm3": 1.2e+20, "valence_top_at": "Γ", "distance_to_the_next_valence_band_eV": 0.48}, "ground_state": {"method": "r²SCAN", "program": "dft", "energy_above_hull_meV_per_atom": 14, "magnetic_order": "none"}, "notes_on_the_results": {"notes": ["Electrons, whose edge lies at the zone-boundary point k = (0, 0, 1): 0.96 mₑ along b, 170 along a and 300 along c, with a harmonic mean of 2.86. Their density-of-states mass, with all bands and valleys, is 8.15 mₑ. At the edge's own wavevector, the next band lies 1.15 eV higher. Among the states within 0.1 eV of the edge, that vertical distance falls to about 0.91 eV.", "Holes, whose edge lies at Γ: 1.02 mₑ along c, 1.87 along b and 200 along a, with a harmonic mean of 1.97. Their density-of-states mass, with all bands and valleys, is 2.84 mₑ. At the edge's own wavevector, the next band lies 0.57 eV lower. Among the states within 0.1 eV of the edge, that vertical distance falls to about 0.48 eV.", "The gap of these bands, 1.47 eV, is well under HSE06's with spin–orbit coupling, 2.57, so their edges may be other states than the real ones, or have other shapes."], "on_the_method": {"known_error": "These bands' gap is far from HSE06's, which our tests don't cover, and a light band's mass can then be off by a factor of two or more."}}, "run_times": {"this_property": ["r²SCAN single point with band energies, 5 runs (24 atoms, 48 k-points): from 12 s (bands at 42 k-points) to 56 s (bands at 258 k-points) on 16 vCPUs (AMD EPYC), summing to 3.2 min.", "BoltzTraP2, band interpolation and Boltzmann transport (24 atoms, 2 bands, 517 irreducible k-points): 3 s on 4 vCPUs (AMD EPYC).", "Together these used 51 vCPU-minutes."]}}